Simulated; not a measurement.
{"formula": "C13H20O5", "space_group": "P2_1", "property": "orbital make-up of the electronic states", "method": {"name": "r²SCAN+rVV10, with Löwdin's projections of the states", "program": "our DFT code", "known_error": "In our tests on 61 crystals, our DFT code and VASP agreed within 0.05 eV on a centre and 1 point on a share nine times in ten, but another choice of orbitals often changes a share by 10 to 60% of itself, and typically moves a centre by 0.1 eV, or by 0.3 for an early metal's d and 0.7 for a metal's p."}, "notes": ["Our DFT code projects the states on free atoms' orbitals, made orthogonal by Löwdin's method, and our own script averages over energy, so counts and shares are approximate.", "A shell's centre is the mean energy of the middle 80% of its filled states, over all its element's atoms, and its marks are the means around their 10% and 90% points. Its count includes its share of the bonds, so a formally empty shell has one too.", "What a shell has below the lowest energy that is counted, as in the 2s bands of N, O and F, is left out, so its count can be short.", "Energies are from the valence-band top, and states are counted down to −12 eV. A shell may have gaps between its marks, so its centre is a mean and needn't be a level. Weight in a distant band can pull a mark far out, and the centre too.", "The shares of the highest filled and the lowest empty state are means over any states that are degenerate with them. Those within 0.3 eV can differ, since a flatter band nearby can outweigh that state.", "The rest of the states lies in shells that aren't named, such as most elements' outer s, or in no orbital, as between the atoms.", "The remaining notes are on the crystal's structure and ground state.", "In a crystal of molecules, the gap in r²SCAN+rVV10 was typically 35 to 45% narrower than by G₀W₀ in our tests."], "structure": {"cell": {"a": 9.088, "b": 7.203, "c": 9.281, "beta": 97.05}, "sites": [["C", "2a", 0.0242, 0.0105, 0.3168], ["C", "2a", 0.0269, 0.8364, 0.072], ["C", "2a", 0.1125, 0.9373, 0.1982], ["C", "2a", 0.1394, 0.5, 0.7354], ["C", "2a", 0.129, 0.1509, 0.6839], ["C", "2a", 0.1835, 0.3045, 0.7886], ["C", "2a", 0.2535, 0.446, 0.2576], ["C", "2a", 0.3406, 0.6797, 0.6806], ["C", "2a", 0.3502, 0.2809, 0.8348], ["C", "2a", 0.3727, 0.3107, 0.3133], ["C", "2a", 0.389, 0.7943, 0.5578], ["C", "2a", 0.441, 0.454, 0.8823], ["C", "2a", 0.4736, 0.5727, 0.7548], ["H", "2a", 0.0087, 0.1498, 0.658], ["H", "2a", 0.0477, 0.932, 0.4178], ["H", "2a", 0.0528, 0.1553, 0.3413], ["H", "2a", 0.1617, 0.5917, 0.8292], ["H", "2a", 0.163, 0.0166, 0.7312], ["H", "2a", 0.1683, 0.0496, 0.1475], ["H", "2a", 0.1777, 0.17, 0.5831], ["H", "2a", 0.1594, 0.375, 0.1975], ["H", "2a", 0.2007, 0.8423, 0.2422], ["H", "2a", 0.2172, 0.5193, 0.3498], ["H", "2a", 0.3032, 0.7745, 0.7616], ["H", "2a", 0.2987, 0.8831, 0.5094], ["H", "2a", 0.2981, 0.545, 0.1851], ["H", "2a", 0.3353, 0.2122, 0.3929], ["H", "2a", 0.3603, 0.1806, 0.9236], ["H", "2a", 0.3874, 0.5375, 0.9597], ["H", "2a", 0.3984, 0.2149, 0.7452], ["H", "2a", 0.425, 0.7027, 0.4744], ["H", "2a", 0.4525, 0.909, 0.0603], ["H", "2a", 0.4837, 0.983, 0.327], ["O", "2a", 0.1129, 0.2804, 0.9222], ["O", "2a", 0.0818, 0.8048, 0.9616], ["O", "2a", 0.2225, 0.5618, 0.6239], ["O", "2a", 0.4154, 0.2075, 0.1961], ["O", "2a", 0.4933, 0.4133, 0.3844]], "relaxed_in": "r²SCAN+rVV10", "starting_structure": "a measured one from the Crystallography Open Database"}, "values": {"filled_shells": {"C 2p": {"electrons_per_atom": 2.7, "centre_eV": -4.83, "lower_mark_eV": -8.8, "upper_mark_eV": -2.0}, "H 1s": {"electrons_per_atom": 0.7, "centre_eV": -4.76, "lower_mark_eV": -9.8, "upper_mark_eV": -1.9}, "O 2p": {"electrons_per_atom": 4.5, "centre_eV": -3.54, "lower_mark_eV": -8.4, "upper_mark_eV": -0.5}}, "shares_within_0.3_eV_of_the_valence_band_top_percent": {"O 2p": 67, "C 2p": 25, "H 1s": 5, "the rest": 3}, "shares_within_0.3_eV_of_the_conduction_band_bottom_percent": {"C 2p": 49, "O 2p": 30, "H 1s": 13, "the rest": 8}, "shares_of_the_highest_filled_state_percent": {"O 2p": 66, "C 2p": 25, "H 1s": 6, "the rest": 3}, "shares_of_the_lowest_empty_state_percent": {"C 2p": 51, "O 2p": 29, "H 1s": 12, "the rest": 7}}, "ground_state": {"method": "r²SCAN+rVV10", "program": "our DFT code", "energy_above_hull_meV_per_atom": 170, "magnetic_order": "none"}, "notes_on_the_results": {"notes": ["The remaining notes are on the crystal's structure and ground state.", "Its volume ends 6% smaller than in the measured structure from which it began. The calculation leaves out thermal and zero-point expansion."]}, "run_times": {"this_property": ["Our DFT code, r²SCAN+rVV10 single point with density of states (76 atoms, 36 k-points, 288-point k-mesh for the density of states): 3.3 min on 16 vCPUs (AMD EPYC)."]}}